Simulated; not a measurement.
{"formula": "WMo2Te4S2", "space_group": "P3m1", "property": "lattice thermal conductivity", "of": {"temperature_K": 300}, "method": {"name": "harmonic phonons by finite displacements in r²SCAN+rVV10", "program": "Our DFT code for the forces and phonopy 4.13 for the interpolation, with our own scripts for the force constants and sums", "known_error": "In our tests of r²SCAN, 11 of 136 crystals with a measured structure had an imaginary mode, and in 7 crystals whose lowest mode was at 20i to 73i cm⁻¹, VASP's lay within 9 cm⁻¹ of it."}, "notes": ["The electrons are smeared by 0.15 eV, which weakens any anomaly that comes from the Fermi surface.", "In a metal an imaginary mode can depend on the functional: in our test on a compound without moments, one of about 70i cm⁻¹ in r²SCAN was a real 75 in PBEsol.", "The k-points can move a metal's low modes far: in our tests a denser mesh raised one by half in one metal, and made a large imaginary one real in another.", "The values leave out spin–orbit coupling."], "caution": "The crystal's structure or ground state is in some doubt; see the notes after the results.", "values": {"conductivity_W_per_m_K": null}, "structure": {"cell": {"a": 3.396, "c": 21.187}, "sites": [["W", "1a", 0, 0, 0], ["Mo", "1a", 0, 0, 0.3441], ["Mo", "1b", "1/3", "2/3", 0.686], ["Te", "1a", 0, 0, 0.5986], ["Te", "1a", 0, 0, 0.7734], ["Te", "1b", "1/3", "2/3", 0.2567], ["Te", "1b", "1/3", "2/3", 0.4315], ["S", "1b", "1/3", "2/3", 0.0704], ["S", "1b", "1/3", "2/3", 0.9295]], "relaxed_in": "r²SCAN+rVV10", "starting_structure": "a calculated one from the Alexandria database"}, "ground_state": {"method": "r²SCAN+rVV10", "program": "our DFT code", "energy_above_hull_meV_per_atom": 92, "magnetic_order": "none"}, "notes_on_the_results": {"notes": ["No conductivity was calculated, since the Boltzmann equation needs every phonon to be real.", "There are imaginary modes at 1 of the 4 wavevectors that were calculated. The lowest calculated mode is 9i cm⁻¹ at A. It has 46% of its kinetic energy on Te, 27% on W and 17% on Mo, and moves the atoms mostly perpendicular to c. So the crystal, as calculated, would probably distort at 0 K, unless zero-point motion prevents it. Heat can make such a structure stable, which harmonic phonons can't show.", "The remaining notes are on the crystal's structure and ground state.", "The ground state's bands, in r²SCAN+rVV10, touch or overlap only slightly, and that functional can close a real gap."]}, "run_times": {"this_property": ["Our DFT code, r²SCAN+rVV10 single point (9 atoms, 384 k-points): 33 s on 4 vCPUs (Intel Xeon).", "Our DFT code, r²SCAN+rVV10 single point, 73 runs: from 12 s (9 atoms, 384 k-points) to 2.5 min (18 atoms, 324 k-points) on 16 vCPUs, summing to 71 min.", "phonopy, phonon spectrum and thermal properties from given force constants (9 atoms): 3 s on 4 vCPUs (Intel Xeon).", "phonopy, phonon density of states from given force constants (9 atoms): 2 s on 4 vCPUs (Intel Xeon).", "Together these used 19 vCPU-hours."]}}